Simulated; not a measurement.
{"formula": "Tl5Te2Br", "space_group": "I4/mcm", "property": "refractive index and optical absorption", "method": {"name": "r²SCAN with spin–orbit coupling, by independent particles, with the shift that would give HSE06's gap without the coupling, and without excitons, local fields or phonons", "program": "dft"}, "notes": ["Optical spectrum by independent particles, in the DFT code with r²SCAN and spin–orbit coupling, on the structure that r²SCAN+rVV10 relaxed, without excitons, local fields or phonons. Each transition is smeared by 0.1 eV, which limits how well an onset is placed.", "The remaining notes are on the crystal's structure and ground state.", "The ground state's two gaps alone don't show whether spin–orbit coupling has inverted the bands.", "With spin–orbit coupling a gap in r²SCAN+rVV10 is usually too narrow, unless the bands are inverted, so it needn't be nearer the real one than the gap without."], "caution": "Some of these results are doubtful; see the notes after them.", "structure": {"cell": {"a": 9.011, "c": 12.923}, "sites": [["Tl", "4c", 0, 0, 0], ["Tl", "16l", 0.1474, 0.6474, 0.1542], ["Te", "8h", 0.3437, 0.8437, 0], ["Br", "4a", 0, 0, 0.25]], "relaxed_in": "r²SCAN+rVV10", "starting_structure": "a calculated one from the Materials Project"}, "values": {"refractive_index_at_589_nm": null, "onset_of_direct_absorption_at_1_per_μm_eV": null}, "ground_state": {"method": "r²SCAN+rVV10", "program": "dft", "energy_above_hull_meV_per_atom": 0, "magnetic_order": "none"}, "notes_on_the_results": {"notes": ["Since the unshifted direct gap with the coupling is so narrow, none of the figures in these notes is given as a value.", "Every transition is moved up by 0.05 eV, which without the coupling would make the least direct gap 0.32 eV, as in HSE06. The coupling narrows r²SCAN's least direct gap by 0.17 eV, to 0.10 eV, which the shift makes 0.14 eV. It narrows r²SCAN's band gap by 0.17 eV, and the same change turns the 0.32 eV in HSE06 into 0.14 eV.", "Averaged over polarisations, absorption reaches 1 per μm (10⁴ cm⁻¹) at 0.87 eV, which is 0.73 eV above the band gap of 0.14 eV, and 10 per μm at 1.43 eV. At 589 nm (2.10 eV) it is 42 per μm. Direct absorption that is under 1 per μm, but can still matter in a thick piece, begins at the least direct gap of 0.14 eV.", "Some polarisation reaches 1 per μm at 0.82 eV, and at 0.92 eV all of them do, a spread of 0.10 eV. By axis, it is first reached at 0.92 eV across c and 0.82 eV along c.", "Up to 7 eV, the mean ε₂, smoothed by 0.1 eV, has a peak of 20 at 2.5 eV.", "With the ions held, the mean permittivity is 15.12 in the static limit, for a long-wave index of 3.89 and a birefringence of 0.076. At 589 nm the mean refractive index is 4.43 (4.47 across c and 4.34 along c), with a birefringence of 0.127. That photon's energy lies above the direct gap, so the index there is the real part of a complex one, and can change fast with the wavelength. The mean index doesn't rise from 656 nm to 486, where it is 4.66 and 3.83, so it has no Abbe number.", "Sunlight (AM1.5G) offers 69.0 mA/cm² above the band gap of 0.14 eV, of which a film 500 nm thick on a mirror, with no reflection at its front, absorbs 54.9. With only the radiative loss of a perfect absorber with that gap, the film's efficiency would be 0.3%.", "Without the coupling, by the same functional and shift, absorption would reach 1 per μm at 1.18 eV, which is 0.86 eV above its band gap of 0.32 eV; the spread between polarisations would be 0.14 eV; at 589 nm the absorption would be 21 per μm and the index 4.85; the film's efficiency would be 3.2%.", "With the coupling the unshifted direct gap is under 0.15 eV. In this sum one k-point at so narrow a gap stands for its whole cell of the mesh, or is missed, so the absorption near the edge and the permittivity can be out several times over.", "The remaining notes are on the crystal's structure and ground state.", "In r²SCAN+rVV10, a gap as narrow as this crystal's is often half the real one, or less."], "on_the_method": {"known_error": "Our tests don't cover a spectrum that fails its checks."}}, "run_times": {"this_property": ["r²SCAN single point, 2 runs (16 atoms): 13 s (16 k-points) and 17 s (75 k-points) on 4 vCPUs (AMD EPYC).", "r²SCAN single point with band energies (16 atoms, 75 k-points, bands at 34 k-points): 11 s on 16 vCPUs (AMD EPYC).", "r²SCAN single point with band energies (16 atoms, 75 k-points, bands at 3 k-points): 17 s on 4 vCPUs (AMD EPYC).", "HSE06 single point with band energies, 3 runs (16 atoms, 3×3×3 k-mesh): from 46 s (bands at 2 k-points) to 51 s (bands at 3 k-points) on 16 vCPUs (AMD EPYC), summing to 2.5 min.", "r²SCAN+SOC single point with band energies (16 atoms, 3×3×3 k-mesh, with a search for the band edges over many further k-points): 17 s on 16 vCPUs (AMD EPYC).", "r²SCAN+SOC ground state and band symmetries (16 atoms, 4×4×4 k-mesh): 2.2 min on 16 vCPUs (AMD EPYC).", "r²SCAN+SOC single point with independent-particle optics (16 atoms, 75 k-points, 2,025-point k-mesh for the optics, 182 empty bands): 62 min on 32 vCPUs (AMD EPYC).", "r²SCAN single point with independent-particle optics (16 atoms, 75 k-points, 2,025-point k-mesh for the optics, 91 empty bands): 3.7 min on 16 vCPUs (AMD EPYC).", "r²SCAN single point with independent-particle optics (16 atoms, 75 k-points, 91 empty bands, k·p interpolation between the k-points): 11 min on 4 vCPUs (AMD EPYC).", "Together these used 36 vCPU-hours."]}}